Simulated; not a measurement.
{"formula": "Sn4As3", "space_group": "R-3m", "property": "relaxed structure and ground state", "method": {"name": "rev-vdW-DF2", "program": "VASP 6.6.1", "in_general": "The crystal is relaxed with density functional theory in VASP, a plane-wave PAW code, using rev-vdW-DF2, a nonlocal van der Waals functional, with spin. DFT starts from a learned potential's guess (PET-MAD or PET-OMat) where that lies near the starting structure, and from the starting structure too where the guess goes far. A few collinear magnetic orders are tried wherever a moment survives, and the relaxation keeps the starting symmetry unless such an order lowers it. All this is at 0 K, for perfectly ordered crystals, without zero-point energy, spin–orbit coupling or a Hubbard U. VASP gives the energies, forces and stresses, and our own optimiser moves the atoms and the cell, with the stress corrected for the finite cutoff."}, "values": {"volume_Å3_per_atom": 25.62, "density_g_per_cm3": 6.48, "formation_energy_eV_per_atom": -0.105, "band_gap_eV": 0.0, "magnetic_order": "none"}, "structure": {"cell": {"a": 4.128, "c": 36.455}, "sites": [["Sn", "6c", 0, 0, 0.1355], ["Sn", "6c", 0, 0, 0.289], ["As", "3a", 0, 0, 0], ["As", "6c", 0, 0, 0.4296]], "relaxed_in": "rev-vdW-DF2", "starting_structure": "a calculated one from the Materials Project", "before_relaxation": {"space_group": "R-3m", "cell": {"a": 4.113, "c": 36.492}, "sites": [["Sn", "6c", 0, 0, 0.1352], ["Sn", "6c", 0, 0, 0.2891], ["As", "3a", 0, 0, 0], ["As", "6c", 0, 0, 0.43]]}}, "measured": ["Measured at an unlisted temperature: a = 4.083 Å and c = 36.002 Å (Philosophical Magazine, Serie 7 20, 913, 1935; COD 1010003). Cells that old were often given in kX units, and so may be 0.2% too short. The relaxed volume is 3.5% larger. Only the cell is compared, since that entry's coordinates are uncertain."], "notes_on_the_results": {"notes": ["Relaxed Sn₄As₃: space group R-3m, 7 atoms in the primitive cell, 25.62 Å³ per atom, 6.48 g/cm³", "Neighbours: Sn1 has 3 As at 2.78 Å and 3 Sn at 3.29 Å. Sn2 has 6 As (3 at 2.88 and 3 at 3.04 Å) [SnAs₆ octahedron, angles 85 to 92°]. As1 has 6 Sn at 2.88 Å. As2 has 6 Sn (3 at 2.78 and 3 at 3.04 Å).", "Formation energy: −0.105 eV per atom, from grey Sn (space group Fd-3m) and grey As (space group R-3m).", "Magnetism: no moments survive from a start with parallel spins.", "Band gap (rev-vdW-DF2): none, so it is a metal. The density of states at the Fermi level, averaged over about 0.1 eV, is 0.36 per eV per atom."]}, "run_times": {"this_calculation": ["The learned potential PET-MAD, first guess at the structure, which DFT may not use (7 atoms): 8 s on 4 vCPUs (AMD EPYC).", "VASP, rev-vdW-DF2 single point (7 atoms, 49 k-points, spin-polarised, light settings): 1.8 min on 16 vCPUs (Intel Xeon).", "The learned potential PET-OMat, finite-difference Hessian to precondition DFT's relaxation, 2 runs (7 atoms): 10 to 11 s each on 4 vCPUs (AMD EPYC).", "VASP, rev-vdW-DF2 relaxation, 2 runs (7 atoms, 6 steps): 3.1 min (98 k-points) and 6.9 min (338 k-points) on 16 vCPUs.", "VASP, rev-vdW-DF2 single point with band energies (7 atoms, 338 k-points, bands at 94 k-points): 2.0 min on 16 vCPUs (Intel Xeon).", "Together these used 3.7 vCPU-hours."]}}